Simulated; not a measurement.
{"material": "amorphous SiO₂/largely crystalline HfO₂ with an oxide layer of In, at 3.6×10¹⁴ cations/cm²", "family": "thinner and thicker dipole layers between amorphous silica and largely crystalline hafnia", "design": {"dopant": "In", "codopant": null, "share": 50, "cations": 4}, "added_cations_1e14_per_cm2": {"In": 3.63}, "method": "Learned potentials made this structure. NEP89 quenched the two films, and PET-MAD relaxed them, and then, with every mass set to 25 u, melted the middle of the stack at 5000 K, held it at 3200 K for 4.5 ps, cooled it to 1400 K in 9 ps and then to 100 K, and relaxed it. r²SCAN at 500 eV (PAW, Γ point, dipole correction) then relaxed it for up to 12 steps, towards 0.12 eV/Å. Atoms tagged 0 stayed where the potentials put them, and those tagged 2 moved as one body. The undoped stacks' and crystalline oxides' values were calculated beforehand in the DFT code, with the same PAW files. A threshold shift is the vacuum step of a blank, which is the same stack with a layer of HfO₂, less this stack's. The blank's layer has as many cations as this one. What HSE06 adds to the blank is taken from a blank with eight. No cell was tested for whether bonds still join the silica to the hafnia.", "check_against_measurements": "At this dose the method failed its check. With La, Al and Y, mean shifts from the blank were 0.165 V off, where predicting no shift gives 0.166, though the three came out in the measured order. From the stack with no layer, which wasn't the check's zero, they were 0.05 V off. The measured values were interpolated or scaled from other doses, and the other elements and quantities are unchecked at this one. No measured shift was compared for In.", "limits": "There is no silicon channel, gate metal or fixed charge, and the layer was put at the interface by hand. The potentials have no explicit long-range electrostatics. PET-MAD's energies favour large dipoles more than r²SCAN's do, so it probably exaggerates differences between layers. The slab's free faces can set its gap. The melt's height is fixed by an assumed volume for each oxide, which the added thickness mostly repeats.", "note": "This is one small glass. Its step scatters from glass to glass by 0.6 to 1.2 V, depending on the layer, so only the mean of many is a prediction. A state's shares are as the DFT code divides it among the atoms, and another division would give other shares.", "zero_of_the_shifts": "The blank only adds HfO₂ to HfO₂, which should shift nothing, yet its vacuum step lies 0.21 ± 0.05 V from that of the stack with no layer, for an unknown cause. So the zero of these shifts is unsure by about that much, and those from the blank were mostly more negative than the measured ones. This layer's mean shift is negative from the blank and positive from the stack with no layer, so the calculation doesn't show which way it moves a threshold.", "threshold_shift_of_all_cells_V": {"mean": -0.152, "standard_error": 0.062, "cells": 127, "mean_from_the_stack_with_no_layer": 0.06}, "r2SCAN": {"vacuum_step_hafnia_less_silica_eV": -2.372, "slab_gap_eV": 2.702, "highest_filled_state_shares": {"O": 0.95, "Si": 0.03, "Hf": 0.0, "In": 0.02}, "lowest_empty_state_shares": {"O": 0.5, "Si": 0.04, "Hf": 0.08, "In": 0.39}, "threshold_shift_V": 1.017, "largest_force_left_eV_per_angstrom": 0.087, "dopants": {"In": {"effective_coordination_number": 4.99, "oxygen_bond_angstrom": 2.153, "share_of_its_oxygens_on_Si": 0.67, "share_of_its_oxygens_on_Hf": 0.33}}, "Si_O_Si_bridges": 43, "oxygens_on_one_Si": 11, "O_O_bonds": 0}, "structure_from_the_learned_potentials": {"cell_angstrom": [10.5, 10.5, 28.0], "elements": "O O O O O O Si Si O Si Si O Si Si O O O Si O O O O O Si O Si O O O O O O Si O O Si Si Si O Si O O O O Si O O O Si O O Si Si Si O Si O O O Si O Si O O O Si O O O Si O O O Hf O Hf O O Hf O O O O O Hf Hf O O O O O O Hf O Hf O O O O Hf O O O O O O Hf Hf Hf Hf O O Hf O O O Hf Hf O O O Hf O O O Hf Hf Hf O Hf O O O Hf Hf O O Hf O O O O O Hf In In O O O In O O In O", "tags": "0100101101011100000011111000011001011101100101010000111000100011111111112112211222121222121121121111222111121211222221222121222221211211121121111111111111", "positions_angstrom": [[6.141, 8.973, 7.602], [0.782, 2.959, 13.093], [9.391, 1.949, 9.362], [10.166, 5.298, 6.556], [0.966, 7.569, 9.987], [6.963, 2.756, 8.715], [8.359, 3.202, 9.473], [0.899, 9.819, 13.243], [1.742, 6.793, 5.784], [4.385, 8.636, 10.776], [8.683, 5.002, 7.162], [8.941, 0.42, 11.453], [1.485, 7.581, 15.132], [5.063, 0.775, 15.28], [5.403, 3.307, 6.757], [3.148, 7.397, 7.961], [1.824, 9.548, 8.285], [3.17, 6.574, 6.556], [3.683, 3.306, 8.735], [4.172, 9.455, 9.351], [5.27, 9.277, 12.0], [7.977, 1.359, 13.786], [8.584, 5.341, 12.941], [3.656, 3.432, 10.42], [5.191, 7.357, 10.273], [0.199, 6.823, 6.306], [8.494, 9.266, 6.878], [4.538, 7.1, 5.828], [6.724, 8.22, 5.307], [4.85, 2.925, 11.443], [1.628, 0.527, 12.482], [7.877, 6.436, 6.941], [0.592, 8.653, 8.872], [2.299, 2.712, 10.944], [10.077, 9.801, 9.356], [9.04, 0.418, 9.849], [1.508, 7.529, 11.496], [6.152, 8.964, 13.346], [7.638, 0.006, 9.116], [7.454, 4.547, 12.011], [3.009, 8.168, 11.481], [3.407, 5.007, 6.808], [8.854, 4.558, 8.736], [3.388, 2.161, 13.299], [5.357, 8.448, 6.245], [6.564, 3.69, 13.061], [4.016, 9.436, 6.587], [4.196, 4.459, 13.799], [8.147, 7.855, 6.096], [7.968, 3.675, 6.477], [6.979, 1.038, 6.769], [7.304, 10.127, 7.59], [4.803, 3.075, 13.175], [5.197, 5.777, 10.193], [7.704, 9.313, 13.068], [4.506, 4.257, 7.723], [0.11, 7.644, 7.708], [5.345, 5.358, 8.637], [6.173, 7.452, 13.975], [3.329, 9.028, 8.036], [9.567, 7.525, 5.328], [6.842, 2.643, 7.105], [8.263, 3.526, 11.049], [9.992, 10.3, 13.869], [5.464, 2.13, 14.503], [8.637, 0.155, 13.026], [3.812, 5.067, 10.655], [5.846, 0.772, 16.764], [6.509, 5.436, 11.08], [2.01, 2.131, 12.472], [0.557, 8.62, 12.234], [3.584, 0.421, 15.813], [10.214, 3.708, 22.691], [3.021, 9.515, 17.117], [8.434, 8.175, 16.779], [10.212, 10.398, 21.166], [4.962, 9.28, 20.879], [6.682, 5.498, 18.984], [4.875, 7.026, 18.55], [4.962, 6.558, 20.679], [4.963, 4.028, 20.869], [6.71, 3.709, 22.689], [1.524, 2.978, 16.99], [8.462, 9.283, 20.873], [5.015, 1.66, 18.545], [6.712, 5.147, 21.16], [10.215, 6.514, 22.631], [10.21, 1.265, 22.643], [8.224, 2.985, 16.887], [1.461, 9.278, 20.874], [10.141, 2.685, 18.623], [3.185, 5.45, 19.035], [1.461, 7.806, 22.263], [3.336, 0.179, 18.781], [3.142, 4.179, 17.459], [8.463, 4.033, 20.877], [8.52, 0.201, 17.069], [5.677, 9.942, 14.572], [1.254, 0.148, 17.126], [6.803, 9.457, 17.317], [4.97, 1.307, 20.682], [8.462, 6.561, 20.677], [3.209, 8.954, 22.693], [6.697, 0.149, 19.01], [3.054, 7.97, 18.633], [1.425, 5.434, 17.076], [6.63, 4.303, 17.365], [1.462, 2.559, 22.268], [8.465, 6.854, 18.603], [4.962, 7.807, 22.266], [0.108, 6.802, 14.7], [8.585, 5.556, 17.118], [10.214, 5.145, 21.16], [3.213, 6.512, 22.635], [1.467, 6.556, 20.677], [10.21, 8.956, 22.69], [3.212, 10.392, 21.165], [10.111, 9.481, 17.399], [6.711, 6.515, 22.634], [6.712, 8.956, 22.692], [8.463, 1.313, 20.682], [1.429, 1.599, 18.533], [1.464, 4.026, 20.873], [10.22, 5.411, 19.017], [3.213, 3.706, 22.69], [3.213, 5.144, 21.16], [8.461, 7.811, 22.262], [4.964, 2.561, 22.264], [3.215, 1.264, 22.634], [8.391, 1.614, 18.541], [1.458, 1.306, 20.685], [4.936, 8.624, 17.085], [4.91, 3.198, 17.113], [6.712, 10.399, 21.167], [10.241, 4.161, 17.163], [10.15, 0.176, 19.058], [4.805, 5.726, 16.996], [8.463, 2.56, 22.268], [3.194, 2.707, 18.873], [10.191, 7.995, 18.776], [6.717, 1.266, 22.642], [1.266, 8.126, 16.743], [6.702, 2.754, 18.884], [1.39, 6.767, 18.57], [4.832, 6.078, 14.757], [0.273, 4.89, 13.288], [6.815, 4.988, 15.395], [1.421, 6.095, 12.168], [1.689, 9.087, 14.484], [8.513, 6.253, 14.998], [2.906, 6.874, 15.098], [6.736, 7.99, 18.753], [7.862, 3.102, 14.69], [9.714, 4.264, 15.124]]}, "structure_after_r2SCAN": {"cell_angstrom": [10.5, 10.5, 28.0], "elements": "O O O O O O Si Si O Si Si O Si Si O O O Si O O O O O Si O Si O O O O O O Si O O Si Si Si O Si O O O O Si O O O Si O O Si Si Si O Si O O O Si O Si O O O Si O O O Si O O O Hf O Hf O O Hf O O O O O Hf Hf O O O O O O Hf O Hf O O O O Hf O O O O O O Hf Hf Hf Hf O O Hf O O O Hf Hf O O O Hf O O O Hf Hf Hf O Hf O O O Hf Hf O O Hf O O O O O Hf In In O O O In O O In O", "tags": "0100101101011100000011111000011001011101100101010000111000100011111111112112211222121222121121121111222111121211222221222121222221211211121121111111111111", "positions_angstrom": [[6.141, 8.973, 7.602], [0.53, 3.166, 12.967], [9.391, 1.949, 9.362], [10.166, 5.298, 6.556], [0.984, 7.567, 9.98], [6.963, 2.756, 8.715], [8.358, 3.201, 9.461], [0.762, 9.952, 13.177], [1.742, 6.793, 5.784], [4.295, 8.713, 10.806], [8.683, 5.002, 7.162], [8.897, 0.418, 11.455], [1.102, 7.65, 14.969], [4.691, 0.975, 15.05], [5.403, 3.307, 6.757], [3.148, 7.397, 7.961], [1.824, 9.548, 8.285], [3.17, 6.574, 6.556], [3.683, 3.306, 8.735], [4.172, 9.455, 9.351], [5.171, 9.421, 12.006], [7.831, 1.42, 13.732], [8.366, 5.563, 12.743], [3.499, 3.492, 10.354], [5.055, 7.385, 10.386], [0.199, 6.823, 6.306], [8.494, 9.266, 6.878], [4.538, 7.1, 5.828], [6.724, 8.22, 5.307], [4.68, 2.924, 11.337], [1.414, 0.718, 12.459], [7.877, 6.436, 6.941], [0.592, 8.653, 8.872], [2.106, 2.837, 10.857], [10.077, 9.801, 9.356], [9.036, 0.416, 9.846], [1.422, 7.661, 11.515], [6.03, 9.121, 13.35], [7.638, 0.006, 9.116], [7.342, 4.608, 11.873], [2.913, 8.334, 11.552], [3.407, 5.007, 6.808], [8.854, 4.558, 8.736], [3.136, 2.403, 13.23], [5.357, 8.448, 6.245], [6.413, 3.77, 12.887], [4.016, 9.436, 6.587], [4.029, 4.701, 13.415], [8.147, 7.855, 6.096], [7.968, 3.675, 6.477], [6.979, 1.038, 6.769], [7.304, 10.127, 7.59], [4.594, 3.239, 12.994], [5.065, 5.823, 10.15], [7.6, 9.369, 13.112], [4.506, 4.257, 7.723], [0.11, 7.644, 7.708], [5.345, 5.358, 8.637], [5.983, 7.605, 13.987], [3.329, 9.028, 8.036], [9.567, 7.525, 5.328], [6.842, 2.643, 7.105], [8.23, 3.56, 11.028], [9.864, 10.346, 13.914], [5.244, 2.275, 14.281], [8.532, 0.218, 13.019], [3.662, 5.126, 10.569], [5.298, 1.092, 16.583], [6.41, 5.46, 10.938], [1.767, 2.329, 12.396], [0.42, 8.804, 12.109], [3.178, 0.582, 15.381], [9.668, 4.068, 22.413], [2.488, 9.799, 16.76], [7.912, 8.514, 16.532], [9.666, 10.759, 20.888], [4.416, 9.64, 20.6], [6.196, 5.832, 18.728], [4.347, 7.376, 18.283], [4.416, 6.918, 20.401], [4.417, 4.389, 20.591], [6.164, 4.069, 22.411], [1.009, 3.278, 16.726], [7.916, 9.644, 20.595], [4.461, 2.0, 18.291], [6.166, 5.507, 20.881], [9.668, 6.875, 22.353], [9.664, 1.625, 22.365], [7.718, 3.28, 16.7], [0.915, 9.639, 20.596], [9.626, 2.994, 18.39], [2.667, 5.808, 18.757], [0.915, 8.166, 21.985], [2.794, 0.536, 18.43], [2.599, 4.505, 17.202], [7.917, 4.394, 20.599], [7.988, 0.53, 16.8], [5.545, 10.119, 14.584], [0.744, 0.446, 16.794], [6.274, 9.76, 17.022], [4.424, 1.668, 20.404], [7.916, 6.921, 20.398], [2.663, 9.315, 22.415], [6.175, 0.476, 18.755], [2.515, 8.324, 18.353], [0.862, 5.733, 16.876], [6.093, 4.603, 17.126], [0.916, 2.92, 21.99], [7.941, 7.19, 18.31], [4.415, 8.168, 21.988], [-0.312, 6.994, 14.496], [8.086, 5.903, 16.806], [9.668, 5.505, 20.882], [2.667, 6.872, 22.357], [0.92, 6.916, 20.399], [9.664, 9.316, 22.412], [2.666, 10.753, 20.887], [9.58, 9.803, 17.07], [6.165, 6.875, 22.356], [6.166, 9.317, 22.414], [7.917, 1.674, 20.404], [0.91, 1.895, 18.233], [0.918, 4.387, 20.595], [9.647, 5.765, 18.768], [2.667, 4.066, 22.412], [2.667, 5.505, 20.882], [7.915, 8.171, 21.983], [4.418, 2.921, 21.986], [2.669, 1.624, 22.356], [7.854, 1.914, 18.288], [0.912, 1.667, 20.407], [4.398, 8.909, 16.814], [4.351, 3.51, 16.837], [6.166, 10.759, 20.889], [9.716, 4.465, 16.956], [9.638, 0.496, 18.756], [4.394, 6.03, 16.778], [7.916, 2.921, 21.99], [2.642, 3.068, 18.63], [9.664, 8.346, 18.484], [6.17, 1.626, 22.364], [0.766, 8.365, 16.485], [6.154, 3.081, 18.628], [0.853, 7.117, 18.313], [4.461, 6.24, 14.577], [-0.033, 5.081, 13.21], [6.355, 5.124, 15.159], [1.313, 6.287, 12.294], [1.6, 9.125, 14.34], [7.984, 6.49, 14.687], [2.455, 6.792, 15.044], [6.205, 8.326, 18.478], [7.519, 3.191, 14.564], [9.293, 4.424, 14.945]]}, "run_times": ["melt and quench of 2 cells with the learned potential PET-MAD, 64 runs (154 atoms): 1,990 to 5,156 s each on 4 vCPUs (AMD EPYC, Intel Xeon).", "r²SCAN relaxation, 127 runs (154 atoms): 94 to 569 s each on 16 vCPUs (AMD EPYC, Intel Xeon).", "HSE06 single point, 4 runs (154 atoms): 332 to 412 s each on 16 vCPUs (AMD EPYC)."]}